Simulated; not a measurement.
{"formula": "CrCl3", "space_group": "C2/m", "property": "one free layer's structure and bands, and the energy to peel it off the crystal", "method": {"name": "r²SCAN+U+rVV10 (U = 1 eV on Cr), with HSE06 for the gap that is marked so", "program": "dft", "known_error": "Layers with moments or a Hubbard U are all but untested against measurement, and in our tests of r²SCAN+rVV10 on others its exfoliation energies lay within the wide scatter of measurements for three crystals and 35% under the one measurement for a fourth, the gaps of 11 monolayers were on average a fifth narrower than tunnelling spectra give on a substrate (which itself narrows them), and the ionisation energies of three dichalcogenides were within 0.15 eV of the usual values on a substrate, so that with the narrow gaps their affinities came out 0.4 to 0.6 eV too large, while wide-gap BN's ionisation energy was 1.5 eV too small. Those tests were all without HSE06."}, "notes": ["The layer's gap and levels depend on the Hubbard U, and on the program: in our tests on three such layers, two programs' gaps differed by 0.03 to 0.5 eV.", "The layer's values leave out spin–orbit coupling.", "The free layer keeps the order of spins that it has within the crystal, and no other was tried.", "The shortest contact between the crystal's layers is Cl–Cl.", "The layer was relaxed with about 14 Å of vacuum between its images, keeping its symmetry, and wasn't tested for distortions or unstable vibrations. Its cell is converged to about 0.3% by its stress, with any steps made between relaxations in fixed cells.", "The space group and the ground state are the bulk crystal's, as are the sizes of the errors in the later notes, though their warnings about the method hold for the layer too.", "The remaining notes are on the crystal's structure and ground state.", "In our tests on five chlorides and bromides, the gap in r²SCAN with a U was up to 1.5 eV too narrow.", "r²SCAN+U+rVV10 can choose the wrong magnetic order, or give one to a crystal that really has none."], "caution": "Some of these results are doubtful; see the notes after them.", "structure": {"free_layer": {"layer_group_in_its_standard_setting": "p-31m", "cell": {"a": 5.974, "b": 5.974, "gamma": 120.0}, "columns": ["element", "x", "y", "height_Å", "moment_within_its_sphere_μB"], "atoms": [["Cr", 0.3333, 0.6667, 0.0, 2.74], ["Cr", 0.6667, 0.3333, 0.0, 2.74], ["Cl", 0.0, 0.6463, -1.338, -0.03], ["Cl", 0.3537, 0.3537, -1.338, -0.03], ["Cl", 0.6463, 0.0, -1.338, -0.03], ["Cl", 0.0, 0.3537, 1.338, -0.03], ["Cl", 0.3537, 0.0, 1.338, -0.03], ["Cl", 0.6463, 0.6463, 1.338, -0.03]], "relaxed_in": "r²SCAN+U+rVV10 (U = 1 eV on Cr)"}, "bulk_crystal": {"cell": {"a": 5.976, "b": 10.345, "c": 6.086, "beta": 108.55}, "sites": [["Cr", "4g", 0, 0.1666, 0], ["Cl", "4i", 0.2211, 0, 0.2331], ["Cl", "8j", 0.251, 0.3236, 0.2307]], "relaxed_in": "r²SCAN+U+rVV10 (U = 1 eV on Cr)", "starting_structure": "a calculated one from the Materials Project"}}, "values": {"exfoliation_energy_meV_per_Å2": 12.9, "exfoliation_energy_meV_per_atom": 50, "layer_band_gap_eV": 2.82, "layer_gap_is_direct": null, "layer_least_direct_gap_within_one_spin_eV": 2.85, "layer_least_direct_gap_at": "M", "layer_band_gap_hse06_eV": 4.09, "layer_ionisation_energy_eV": 7.72, "layer_electron_affinity_eV": 4.9, "layer_magnetic_order": "ferromagnetic", "layer_net_moment_μB_per_formula_unit": 3.0, "layer_thickness_between_outermost_nuclei_Å": 2.68, "layer_strain_when_freed_percent": 0.0, "layer_spacing_in_the_crystal_Å": 5.77, "shortest_contact_between_layers_Å": 3.62}, "ground_state": {"method": "r²SCAN+U+rVV10", "program": "dft", "energy_above_hull_meV_per_atom": 0, "magnetic_order": "ferromagnetic", "kind_of_order_is_decided_in_this_method": false}, "notes_on_the_results": {"notes": ["The layer's gap comes out indirect, with its valence top at M and its conduction bottom at a point 0.6 of the way from Γ to K, but by under 0.1 eV, too little for the method to settle.", "In HSE06, by the DFT code, at the same positions and without spin–orbit coupling, the layer's gap is 4.09 eV. The crystal's gap in HSE06 is 3.86 eV.", "The remaining notes are on the crystal's structure and ground state.", "The magnetic order is undecided, since the lowest states are too close to rank with confidence.", "The gap depends on the order: in r²SCAN+U+rVV10 and on the same k-points, another state, with opposed spins and no net moment, has a gap that is 0.20 eV wider."]}, "run_times": {"this_property": ["r²SCAN+U+rVV10 single point, 6 runs (8 atoms, spin-polarised): from 11 s (16 k-points, cell with vacuum) to 14 s (80 k-points) on 4 vCPUs (AMD EPYC), summing to 76 s.", "r²SCAN+U+rVV10 single point, 3 runs (8 atoms, 80 k-points, spin-polarised): 6 to 8 s each on 16 vCPUs (AMD EPYC), summing to 22 s.", "r²SCAN+U+rVV10 relaxation in a fixed cell, 2 runs (8 atoms, 16 k-points, spin-polarised, cell with vacuum): 13 s (3 steps) and 15 s (4 steps) on 4 vCPUs (AMD EPYC).", "r²SCAN+U+rVV10 single point with band energies, 2 runs (8 atoms, 16 k-points, spin-polarised, cell with vacuum): 11 s (bands at 18 k-points) and 11 s (bands at 21 k-points) on 16 vCPUs (AMD EPYC).", "HSE06 single point with band energies, 2 runs (8 atoms, spin-polarised): 24 s (36 k-points, bands at 6 k-points) and 27 s (12 k-points, bands at 2 k-points, cell with vacuum) on 16 vCPUs (AMD EPYC).", "Together these used 32 vCPU-minutes."]}}